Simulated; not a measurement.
{"formula": "RbNaLi6Si2O8", "space_group": "C2/m", "property": "effective masses", "method": {"name": "r²SCAN without spin–orbit coupling or phonons, as the bare bands' conductivity masses, averaged over each edge's carriers at 300 K", "program": "The DFT code and BoltzTraP2 26.3.1", "known_error": "We have no test on bands as narrow as its holes', whose masses depend strongly on the functional, and whose real carriers often hop as small polarons, while in our tests the electrons' masses of 12 semiconductors were 8% off HSE06's."}, "notes": ["A carrier's mass is the harmonic mean over directions.", "The distance to the next band is the least at one k-point, among the states within 0.1 eV of the edge.", "Coordinates of k are in the reciprocal axes of the conventional cell.", "The remaining notes are on the crystal's structure and ground state.", "The gap in r²SCAN is typically 20 to 30% too narrow, by our tests."], "values": {"electron_mass_mₑ": 0.55, "electron_masses_by_direction_mₑ": {"at 13° from the normal to the ab plane": 0.52, "at 13° from a": 0.54, "along b": 0.58}, "electron_density_of_states_mass_mₑ": 0.54, "effective_density_of_conduction_states_at_300_K_per_cm3": 9.9e+18, "conduction_bottom_at": "Γ", "distance_to_the_next_conduction_band_eV": 1.07, "hole_mass_mₑ": 7.8, "hole_masses_by_direction_mₑ": {"along c": 4.1, "along b": 11, "normal to the bc plane": 20}, "hole_density_of_states_mass_mₑ": 8.5, "effective_density_of_valence_states_at_300_K_per_cm3": 6.2e+20, "valence_top_at": "near k = (0, 0.34, 0)", "distance_to_the_next_valence_band_eV": 0.04}, "structure": {"cell": {"a": 15.65, "b": 6.291, "c": 7.775, "beta": 90.53}, "sites": [["Rb", "4i", 0.2447, 0, 0.4693], ["Na", "4g", 0, 0.252, 0], ["Li", "4i", 0.0671, 0, 0.2839], ["Li", "4i", 0.3587, 0, 0.1345], ["Li", "8j", 0.0715, 0.2534, 0.6276], ["Li", "8j", 0.1866, 0.2574, 0.1385], ["Si", "4i", 0.1461, 0, 0.8599], ["Si", "4i", 0.4293, 0, 0.7081], ["O", "4i", 0.0522, 0, 0.7633], ["O", "4i", 0.1313, 0, 0.0683], ["O", "4i", 0.3839, 0, 0.8979], ["O", "4i", 0.4674, 0, 0.2576], ["O", "8j", 0.1004, 0.281, 0.3902], ["O", "8j", 0.1948, 0.219, 0.8018]], "relaxed_in": "r²SCAN", "starting_structure": "a calculated one from the Materials Project"}, "ground_state": {"method": "r²SCAN", "program": "dft", "energy_above_hull_meV_per_atom": 0, "magnetic_order": "none"}, "run_times": {"this_property": ["r²SCAN single point with band energies, 5 runs (36 atoms, 30 k-points): from 12 s (bands at 50 k-points) to 65 s (bands at 320 k-points) on 16 vCPUs (AMD EPYC), summing to 3.1 min.", "r²SCAN single point with band energies (36 atoms, 30 k-points, bands at 1 k-point): 17 s on 4 vCPUs (AMD EPYC).", "BoltzTraP2, band interpolation and Boltzmann transport (36 atoms, 9 bands, 444 irreducible k-points): 7 s on 4 vCPUs (Intel Xeon).", "Together these used 51 vCPU-minutes."]}}